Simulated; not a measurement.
{"formula": "HfH2S", "space_group": "R3m", "property": "orbital make-up of the electronic states", "method": {"name": "r²SCAN, with Löwdin's projections of the states", "program": "our DFT code", "known_error": "In our tests on 61 crystals, our DFT code and VASP agreed within 0.05 eV on a centre and 1 point on a share nine times in ten, but another choice of orbitals often changes a share by 10 to 60% of itself, and typically moves a centre by 0.1 eV, or by 0.3 for an early metal's d and 0.7 for a metal's p."}, "notes": ["Our DFT code projects the states on free atoms' orbitals, made orthogonal by Löwdin's method, and our own script averages over energy, so counts and shares are approximate.", "A shell's centre is the mean energy of the middle 80% of its filled states, over all its element's atoms, and its marks are the means around their 10% and 90% points. Its count includes its share of the bonds, so a formally empty shell has one too.", "Energies are from the valence-band top, and states are counted down to −12 eV, or −17 for Hf 5d and S 3p. A shell may have gaps between its marks, so its centre is a mean and needn't be a level. Weight in a distant band can pull a mark far out, and the centre too.", "The shares of the highest filled and the lowest empty state are means over any states that are degenerate with them. Those within 0.3 eV can differ, since a flatter band nearby can outweigh that state.", "The rest of the states lies in shells that aren't named, such as most elements' outer s, or in no orbital, as between the atoms. Most metals' empty p shells aren't projected on, so their neighbours' counts and shares take in part of that weight.", "These states are calculated without spin–orbit coupling, which would split Hf 5d."], "values": {"filled_shells": {"Hf 5d": {"electrons_per_atom": 2.9, "centre_eV": null, "lower_mark_eV": null, "upper_mark_eV": -2.6}, "H 1s": {"electrons_per_atom": 1.1, "centre_eV": -5.81, "lower_mark_eV": -8.4, "upper_mark_eV": -2.7}, "S 3p": {"electrons_per_atom": 4.6, "centre_eV": -3.98, "lower_mark_eV": -6.6, "upper_mark_eV": -2.6}}, "shares_within_0.3_eV_of_the_valence_band_top_percent": {"H 1s": 70, "S 3p": 14, "Hf 5d": 11, "the rest": 5}, "shares_within_0.3_eV_of_the_conduction_band_bottom_percent": {"Hf 5d": 89, "S 3p": 7, "H 1s": 1, "the rest": 3}, "shares_of_the_highest_filled_state_percent": {"H 1s": 87, "S 3p": 4, "Hf 5d": 1, "the rest": 8}, "shares_of_the_lowest_empty_state_percent": {"Hf 5d": 90, "S 3p": 8, "the rest": 2}}, "structure": {"cell": {"a": 3.417, "c": 12.996}, "sites": [["Hf", "3a", 0, 0, 0], ["H", "3a", 0, 0, 0.3091], ["H", "3a", 0, 0, 0.6067], ["S", "3a", 0, 0, 0.7957]], "relaxed_in": "r²SCAN", "starting_structure": "a calculated one from the Open Quantum Materials Database"}, "ground_state": {"method": "r²SCAN", "program": "our DFT code", "energy_above_hull_meV_per_atom": 0, "magnetic_order": "none"}, "notes_on_the_results": {"notes": ["Part of Hf 5d lies far down, among the s bands, which pull its lower mark down to −10.0 eV, and can pull its centre too, which comes out at −4.97 eV, so neither is given as a value.", "The remaining notes are on the crystal's structure and ground state.", "At its size, the gap in r²SCAN is typically 20 to 40% too narrow, by our tests, and can be under half the real one."]}, "run_times": {"this_property": ["Our DFT code, r²SCAN single point with density of states (4 atoms, 10×10×10 k-mesh, 19×19×19 k-mesh for the density of states): 14 s on 4 vCPUs (AMD EPYC)."]}}